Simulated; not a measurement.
{"formula": "Cs3PdH7", "space_group": "P4/mbm", "property": "electric field gradients and quadrupole couplings", "method": {"name": "r²SCAN", "program": "dft", "known_error": "In our tests on 74 crystals, 83 quadrupole couplings of various elements lay typically 10% from the measured ones, and within 25% four times in five, though small ones can be far off."}, "notes": ["The gradients are for atoms at rest. Vzz is the tensor's principal value of largest size. A coupling is the size of eQVzz/h, for the isotope's tabulated quadrupole moment Q (Stone, IAEA, INDC(NDS)-0833, 2021). A site's number counts its element's sites in the structure's order.", "Our tests had no ²H.", "The remaining notes are on the crystal's structure and ground state.", "The gap in r²SCAN is typically 20 to 30% too narrow, by our tests."], "values": {"sites": {"Cs1": {"Vzz_1e21_V_per_m2": -1.16, "asymmetry": 0.0, "Vzz_axis": "along c (towards a neighbouring H)", "isotope": "133Cs", "quadrupole_coupling_size_MHz": 0.096, "highest_NQR_line_MHz": 0.021}, "Cs2": {"Vzz_1e21_V_per_m2": 4.92, "asymmetry": 0.08, "Vzz_axis": "at right angles to c", "isotope": "133Cs", "quadrupole_coupling_size_MHz": 0.408, "highest_NQR_line_MHz": 0.087}, "Pd": {"Vzz_1e21_V_per_m2": null}, "H1": {"Vzz_1e21_V_per_m2": -0.015, "asymmetry": 0.0, "isotope": "2H", "quadrupole_coupling_size_MHz": 0.001, "highest_NQR_line_MHz": 0.0008}, "H2": {"Vzz_1e21_V_per_m2": 1.1, "asymmetry": 0.03, "isotope": "2H", "quadrupole_coupling_size_MHz": 0.076, "highest_NQR_line_MHz": 0.057}, "H3": {"Vzz_1e21_V_per_m2": 1.14, "asymmetry": 0.01, "isotope": "2H", "quadrupole_coupling_size_MHz": 0.079, "highest_NQR_line_MHz": 0.059}}}, "structure": {"cell": {"a": 8.391, "c": 6.241}, "sites": [["Cs", "2a", 0, 0, 0], ["Cs", "4h", 0.1913, 0.6913, 0.5], ["Pd", "2d", 0, 0.5, 0], ["H", "2b", 0, 0, 0.5], ["H", "4g", 0.1372, 0.6372, 0], ["H", "8k", 0.4022, 0.9022, 0.1837]], "relaxed_in": "r²SCAN", "starting_structure": "a guess, made by putting other elements into another crystal's structure, and relaxing or resizing it with learned potentials"}, "ground_state": {"method": "r²SCAN", "program": "dft", "energy_above_hull_meV_per_atom": 3, "magnetic_order": "none"}, "notes_on_the_results": {"notes": ["In 10²¹ V/m², Vzz comes out as −1.96 (asymmetry 0.50) at Pd. That isn't given as a value, since it's what is left of large parts that cancel, on which our codes have disagreed."]}, "run_times": {"this_property": ["r²SCAN single point with electric field gradients (22 atoms, 96 k-points): 28 s on 4 vCPUs (Intel Xeon)."]}}